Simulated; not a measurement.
{"formula": "La2Au4Ge3Sb", "space_group": "P-4m2", "property": "Bader charges", "method": {"name": "r²SCAN, with Bader's analysis of the density", "program": "our DFT code", "known_error": "In our tests on over 100 crystals, our DFT code's and VASP's mean charges of an element differed by 0.01 e in the median, and by about 0.3 e at most, in perchlorates, where our DFT code's match a calculation with all the electrons."}, "notes": ["Sites are numbered by element in the order of the structure's list, and are given only where an element's atoms differ by 0.05 e or more.", "A Bader charge is not an oxidation state: in a salt it's usually smaller, and in an alloy it also counts how the atoms share the space.", "Our own script averages the atoms' charges, and gives any maximum of the density on a bond between two like atoms of a non-metal or metalloid to those atoms.", "Electrons between the atoms, as in an electride, count as an atom's unless the density has a maximum there.", "The values leave out spin–orbit coupling."], "values": {"mean_charges_e": {"La": 1.66, "Au": -0.88, "Ge": 0.04, "Sb": 0.08}, "charges_of_unlike_sites_e": {"Au1": -0.78, "Au2": -0.78, "Au3": -0.97}, "mean_basin_volumes_Å3": {"La": 22.9, "Au": 24.0, "Ge": 18.4, "Sb": 24.4}}, "structure": {"cell": {"a": 4.494, "c": 10.965}, "sites": [["La", "2g", 0, 0.5, 0.2305], ["Au", "1a", 0, 0, 0], ["Au", "1b", 0.5, 0.5, 0], ["Au", "2g", 0, 0.5, 0.6476], ["Ge", "1c", 0.5, 0.5, 0.5], ["Ge", "2g", 0, 0.5, 0.8741], ["Sb", "1d", 0, 0, 0.5]], "relaxed_in": "r²SCAN", "starting_structure": "a calculated one from the Alexandria database"}, "ground_state": {"method": "r²SCAN", "program": "our DFT code", "energy_above_hull_meV_per_atom": 54, "magnetic_order": "none"}, "run_times": {"this_property": ["Our DFT code, r²SCAN single point with Bader charges (10 atoms, 384 k-points): 35 s on 4 vCPUs (AMD EPYC)."]}}